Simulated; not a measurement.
{"formula": "TiPd", "space_group": "Pmma", "property": "plasma frequency and Fermi velocity", "method": {"name": "r²SCAN", "program": "The DFT code and BoltzTraP2 26.3.1", "known_error": "In our tests on 28 metals, its plasma frequencies missed the measured ones by 13% in the median and were mostly too high, most of all in the magnets Fe and FeSn, at 1.7 and 2.6 times the measured."}, "notes": ["BoltzTraP2 interpolated the bands from 1870 irreducible k-points. The sums over the Fermi surface are at 300 K, without spin–orbit coupling. The plasma frequency is Drude's, unscreened. All electrons are taken to have one mean free path λ, which isn't calculated. Correlations that make electrons heavier are left out.", "These are the figures of the magnetic order that is given, and can change much with that order.", "The remaining notes are on the crystal's structure and ground state.", "A real form can lie above another if it is made at high pressure or temperature. DFT can also misrank two forms, as r²SCAN puts rutile above anatase, and hcp Co above bcc."], "caution": "The crystal's structure or ground state is in some doubt; see the notes after the results.", "structure": {"cell": {"a": 4.505, "b": 2.838, "c": 4.86}, "sites": [["Ti", "2e", 0.25, 0, 0.193], ["Pd", "2f", 0.25, 0.5, 0.6823]], "relaxed_in": "r²SCAN", "starting_structure": "a calculated one from the Materials Project"}, "values": {"plasma_frequency_eV": 3.83, "rms_fermi_velocity_1e5_m_per_s": 3.12, "resistivity_times_mean_free_path_1e-16_ohm_m2": 11.5, "lowest_plasma_frequency_eV": 3.7, "highest_plasma_frequency_eV": 3.94, "resistivity_times_mean_free_path_along_best_axis_1e-16_ohm_m2": 10.3, "resistivity_times_mean_free_path_along_worst_axis_1e-16_ohm_m2": 12.6}, "ground_state": {"method": "r²SCAN", "program": "dft", "energy_above_hull_meV_per_atom": 6, "magnetic_order": "antiferromagnetic", "kind_of_order_is_decided_in_this_method": false}, "notes_on_the_results": {"notes": ["The plasma frequency is 3.94 eV along a, 3.85 along c and 3.70 along b, with a root mean square of 3.83.", "The resistivity times λ is 10.3 × 10⁻¹⁶ Ω m² along a, 11.7 along c and 12.6 along b, with a harmonic mean of 11.5.", "The remaining notes are on the crystal's structure and ground state.", "The crystal's relaxation began in space group Pm-3m with 2 atoms in the primitive cell, and didn't keep that symmetry.", "The crystal lies 6 meV per atom above another structure of this formula, one built by analogy in space group P31m.", "The magnetic order is undecided, since the lowest states are too close to rank with confidence. DFT often gives a metal weak moments that the real one lacks, so this one's may not be real.", "Against the structure on which the magnetic orders were first compared, the lowest one's relaxation strains the crystal by up to 10.8% and shifts atoms by up to 0.30 Å."]}, "run_times": {"this_property": ["r²SCAN single point with band energies, 10 runs (8 atoms, 1,728 k-points, spin-polarised): from 31 s (bands at 115 k-points) to 51 s (bands at 624 k-points) on 16 vCPUs (AMD EPYC), summing to 6.9 min.", "BoltzTraP2, band interpolation and Boltzmann transport, 4 runs (8 atoms): from 6 s (22 bands, 115 irreducible k-points) to 24 s (24 bands, 1,870 irreducible k-points) on 4 vCPUs (Intel Xeon), summing to 48 s.", "Together these used 1.9 vCPU-hours."]}}